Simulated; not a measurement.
{"formula": "BaZnOS", "space_group": "P3m1", "property": "orbital make-up of the electronic states", "method": {"name": "r²SCAN, with Löwdin's projections of the states", "program": "our DFT code", "known_error": "In our tests on 61 crystals, our DFT code and VASP agreed within 0.05 eV on a centre and 1 point on a share nine times in ten, but another choice of orbitals often changes a share by 10 to 60% of itself, and typically moves a centre by 0.1 eV, or by 0.3 for an early metal's d and 0.7 for a metal's p."}, "notes": ["Our DFT code projects the states on free atoms' orbitals, made orthogonal by Löwdin's method, and our own script averages over energy, so counts and shares are approximate.", "A shell's centre is the mean energy of the middle 80% of its filled states, over all its element's atoms, and its marks are the means around their 10% and 90% points. Its count includes its share of the bonds, so a formally empty shell has one too.", "What a shell has below the lowest energy that is counted, as in the 2s bands of N, O and F, is left out, so its count can be short.", "In our tests against measurement (in arXiv:1505.05245 and arXiv:2007.11150), r²SCAN put the d states of Zn and Cd 1.6 to 3.2 eV too high.", "Energies are from the valence-band top, and states are counted down to −12 eV, or −17 for Ba 5p and Zn 3d. A shell may have gaps between its marks, so its centre is a mean and needn't be a level. Weight in a distant band can pull a mark far out, and the centre too.", "The shares of the highest filled and the lowest empty state are means over any states that are degenerate with them. Those within 0.3 eV can differ, since a flatter band nearby can outweigh that state.", "The empty d shell of Ba is projected on for the shares, and not for the counts.", "The d shell of Ba is wide enough to take in part of the neighbours' states, so its weight in the filled states can be too high.", "These states are calculated without spin–orbit coupling, which would split Ba 5p.", "The remaining notes are on the crystal's structure and ground state.", "The gap in r²SCAN is typically 20 to 30% too narrow, by our tests."], "caution": "Some of these results are doubtful; see the notes after them.", "structure": {"cell": {"a": 4.025, "c": 6.111}, "sites": [["Ba", "1a", 0, 0, 0], ["Zn", "1b", "1/3", "2/3", 0.4648], ["O", "1b", "1/3", "2/3", 0.1555], ["S", "1c", "2/3", "1/3", 0.5975]], "relaxed_in": "r²SCAN", "starting_structure": "a calculated one from the Alexandria database"}, "values": {"filled_shells": {"Ba 5p": {"electrons_per_atom": 5.8, "centre_eV": -10.77, "lower_mark_eV": -11.3, "upper_mark_eV": -9.7}, "Zn 3d": {"electrons_per_atom": 10.0, "centre_eV": -5.49, "lower_mark_eV": -5.7, "upper_mark_eV": -4.7}, "O 2p": {"electrons_per_atom": 5.4, "centre_eV": -1.3, "lower_mark_eV": -4.3, "upper_mark_eV": -0.4}, "S 3p": {"electrons_per_atom": 5.3, "centre_eV": -1.78, "lower_mark_eV": -4.3, "upper_mark_eV": -0.4}}, "shares_within_0.3_eV_of_the_valence_band_top_percent": {"O 2p": 46, "S 3p": 42, "Zn 3d": 3, "Ba 5d": 3, "the rest": 6}, "shares_within_0.3_eV_of_the_conduction_band_bottom_percent": {"S 3p": 6, "O 2p": 5, "Ba 5d": 4, "the rest": 85}, "shares_of_the_highest_filled_state_percent": {"O 2p": 54, "S 3p": 37, "Ba 5d": 2, "Zn 3d": 1, "the rest": 7}, "shares_of_the_lowest_empty_state_percent": {"O 2p": 5, "S 3p": 3, "Ba 5d": 3, "the rest": 89}}, "ground_state": {"method": "r²SCAN", "program": "our DFT code", "energy_above_hull_meV_per_atom": 92, "magnetic_order": "none"}, "notes_on_the_results": {"notes": ["The highest energy at which Ba 5p holds most of the states is −10.41 eV, and the next band begins 4.65 eV above that.", "The rest of the states lies in shells that aren't named, such as most elements' outer s, or in no orbital, as between the atoms. At the conduction-band bottom it is so large that the named shells are a poor description. Most metals' empty p shells aren't projected on, so their neighbours' counts and shares take in part of that weight.", "The remaining notes are on the crystal's structure and ground state.", "The crystal lies 92 meV per atom above another structure of this formula, a measured one (COD 4310117) in space group Cmcm."]}, "run_times": {"this_property": ["Our DFT code, r²SCAN single point with density of states, 2 runs (4 atoms, 196 k-points, 2,304-point k-mesh for the density of states): 22 to 23 s each on 4 vCPUs (AMD EPYC).", "Of these, the runs added for the analysis of the shells (methods run: r²SCAN) used 92 vCPU-seconds.", "Of these, the runs added for the analysis of the band edges (methods run: r²SCAN) used 88 vCPU-seconds.", "A calculation may also rest on runs that weren't added for it."]}}